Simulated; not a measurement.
{"formula": "HfTi5Fe6", "space_group": "Cmmm", "property": "optical response and colour of a metal", "method": {"name": "r²SCAN", "program": "dft", "known_error": "In our tests on 21 metals, its reflectance near 633 nm missed the measured one by 4 percentage points in the median, but by 19 to 28 in copper, TiN and AuAl₂, and in an earlier test by 38 in VN."}, "notes": ["The spectrum is that of independent particles, without local fields or spin–orbit coupling. The free electrons' damping isn't calculated, but taken as 0.1 eV. The transitions between bands are smeared by 0.1 eV, and their lifetimes, which would smooth peaks and dips, are left out.", "A reflectance is a flat surface's at normal incidence, and the colour is that of its mirror reflection in daylight. They and ε are means over polarisations. The film is free-standing and has that mean ε, and the sunlight is AM1.5G. The sphere is far smaller than the wavelength, and a value for a range is a mean over photon energy.", "The lowest plasmon is taken as the first energy at which ε₁ rises through zero with an ε₂ under 2, or under 5 if that zero is sharp. The strongest peak of energy loss can lie far higher. Over 8 eV ε₁ often grazes zero, so the plasmon can be many eV wide, and another zero could have counted. Its energy hasn't been tested against measurement.", "The remaining notes are on the crystal's structure and ground state.", "r²SCAN puts the magnetic metals Cr, Fe and Co too low in energy beside many of their compounds, so one that has been made can seem unstable, most of all where that element is among its competing phases."], "structure": {"cell": {"a": 4.202, "b": 12.609, "c": 5.943}, "sites": [["Hf", "2a", 0, 0, 0], ["Ti", "2d", 0, 0, 0.5], ["Ti", "4i", 0, 0.3307, 0], ["Ti", "4j", 0, 0.3331, 0.5], ["Fe", "4l", 0, 0.5, 0.2577], ["Fe", "8n", 0, 0.1694, 0.2537]], "relaxed_in": "r²SCAN", "starting_structure": "a calculated one from the Alexandria database"}, "values": {"unscreened_plasma_energy_of_free_electrons_eV": 3.5, "least_unscreened_plasma_energy_over_polarisations_eV": 3.31, "polarisation_of_plasmon_and_onset": "none, as they are those of the mean ε", "lowest_plasmon_eV": 10.28, "interband_onset_eV": null, "reflectance_percent": {"450 nm": 59, "550 nm": 58, "633 nm": 59, "650 nm": 58}, "permittivity_at_633_nm": {"ε1": 22, "ε2": 36}, "interband_ε2": {"0.5 eV": 19, "0.75 eV": 20, "1 eV": 19, "1.25 eV": 18, "1.5 eV": 21, "2 eV": 37, "3 eV": 33, "5 eV": 12}, "colour_CIELAB": {"L*": 81, "a*": 1, "b*": 0, "C*": 1}, "sunlight_absorbed_by_an_opaque_piece_percent": 45, "daylight_through_a_10_nm_film_percent": 11, "width_of_hyperbolic_range_eV": 0.0, "absorption_of_a_small_sphere_in_water_um2_per_um3": {"400 to 700 nm": 6.7, "700 to 1350 nm": 2.6}, "mean_interband_ε2_from_800_to_2500_nm": 19}, "ground_state": {"method": "r²SCAN", "program": "dft", "energy_above_hull_meV_per_atom": 33, "magnetic_order": "none"}, "notes_on_the_results": {"notes": ["The free electrons' plasma energy is 3.50 eV (3.6 along a, 3.3 along b and 3.6 along c). The mean ε₁ first rises through zero at 0.59 eV, but with an ε₂ of 24 that is too damped to count as a plasmon. The lowest zero that is sharp, or has little loss, is the plasmon at 10.28 eV.", "Up to 8 eV, the mean ε₂ of the transitions between bands has local peaks of 37 at 2.1 eV and 23 at 4.2 eV. It is already over 1 at 0.3 eV, the lowest energy that is looked at, so no onset is given. A clear window, in which it stays under 1 just above the plasmon, is looked for only where the plasmon lies under 5 eV.", "Between 0.5 and 5 eV, a small sphere of it in water absorbs with its most prominent peak at 3.84 eV, where its cross-section for each volume is 26 μm² per μm³ and ε is −2.3 + 16i for the polarisation that absorbs most. By 5 eV that cross-section has risen further, to 34. The sphere's plasmon needs ε₁ near −3.5 and a small ε₂.", "From 2.94 eV to 3.02 eV, ε₁ is negative for one polarisation and positive for another. But to count as hyperbolic it has to be larger in size than ε₂ in both, and no such range is 0.05 eV wide. Within that stretch it comes nearest at 2.98 eV, where ε is −0.15 + 34i along a, −1.2 + 32i along b and 1.3 + 33i along c."]}, "run_times": {"this_property": ["r²SCAN single point with independent-particle optics (12 atoms, 420 k-points, 210-point k-mesh for the optics, 202 bands, k·p interpolation between the k-points): 3.8 min on 4 vCPUs (AMD EPYC)."]}}